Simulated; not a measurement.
{"formula": "NdB3O6", "space_group": "C2/c", "property": "point defect", "of": {"defect": "N on O's site", "site": ["O", "8f", 0.1056, 0.1118, 0.712]}, "method": {"name": "HSE06 supercell at one k-point, with the atoms held where r²SCAN left them after a search in PBEsol, and corrected for its size", "program": "VASP 6.6.1, with our DFT code for the band gap and the permittivities, and pydefect 0.10.1 for the correction"}, "notes": ["Only the nearest neighbours are listed, so longer bonds may be left out.", "The remaining notes are on the crystal's structure and ground state.", "A real form can lie above another if it is made at high pressure or temperature. DFT can also misrank two forms, as r²SCAN puts rutile above anatase, and hcp Co above bcc.", "Nd is calculated as trivalent, with its 4f electrons held in the core, so their moment and levels are left out. Its PAW file is pslibrary's, regenerated with an added f projector that was set by agreement with VASP.", "The gap in r²SCAN is usually too narrow, but the 4f levels that are left out, above all Pr's and Tb's, can really lie inside a wide gap, and make the real one narrower still."], "caution": "Some of these results are doubtful; see the notes after them.", "values": {"host_band_gap_eV": 7.38, "stable_charges": null, "transition_levels": [{"charges": "+2/0", "above_valence_band_eV": null, "below_conduction_band_eV": null}, {"charges": "0/-1", "above_valence_band_eV": 2.58, "below_conduction_band_eV": 4.81}]}, "structure": {"cell": {"a": 9.8, "b": 8.102, "c": 6.37, "beta": 126.56}, "sites": [["Nd", "4e", 0, 0.1984, 0.25], ["B", "4e", 0, 0.7791, 0.25], ["B", "8f", 0.2254, 0.433, 0.0839], ["O", "8f", 0.1022, 0.3123, 0.9926], ["O", "8f", 0.1056, 0.1118, 0.712], ["O", "8f", 0.2006, 0.4121, 0.5009]], "relaxed_in": "r²SCAN", "starting_structure": "a measured one from the Crystallography Open Database"}, "ground_state": {"method": "r²SCAN", "program": "our DFT code", "energy_above_hull_meV_per_atom": 11, "magnetic_order_without_4f_moments": "none"}, "notes_on_the_results": {"notes": ["Charges from +3 to −1 were calculated, in a supercell of 80 atoms whose images lie 9.8 Å apart. There, at one mean-value k-point, away from Γ, VASP relaxed 17 defect structures with PBEsol, and then, with r²SCAN, the best at each charge that the defect held. A relaxation stops, often at its first step in the second functional, once it is predicted to gain under 4 meV more in the first or 8 meV in the second, and that gain is counted. One that runs out of steps may have up to 50 meV left. The size correction (after Kumagai and Oba) uses a static permittivity of 7.7 to 8.6 by axis. Of three sites it is on the one that is lowest at a charge of −1, by 0.11 and 0.81 eV in PBEsol. Its other charges were started only there, and on another site its levels may differ.", "VASP then ran HSE06 on five of the defect's structures and on the perfect cell, with the atoms held. Those are the states that were stable in r²SCAN or might become so, and the hybrid hasn't tested any other charge. The valence-band top is the perfect cell's highest level, moved by r²SCAN's step from its k-point to the true top, and the gap of 7.4 eV is HSE06's by our DFT code. The 4f electrons of Nd are held in the core, so any band edge, level or trapping that they would bring is left out.", "The study in r²SCAN has these doubts. The closed shell at a charge of +1 came out unstable beside a stable open one, from whose structure it wasn't started. So a lower form or spin of it may have been missed, and its energy and levels aren't settled. The hybrid ran only on its structures, so a level beside a charge of +1 isn't settled here either.", "As the Fermi level rises through the gap, the defect's charge seems to go from +2 to 0, then −1. (+2/0) isn't settled, and came out 1.18 eV above the valence-band top and 6.20 eV below the conduction-band bottom. It takes more than one electron at once, but there the charge +1 lies 0.02 eV higher, so near that a negative U isn't shown. (0/−1) lies 2.58 eV above the valence-band top and 4.81 eV below the conduction-band bottom.", "Counting from the valence-band top, the study from r²SCAN's energies, in the same gap, has (+2/0) at 1.02 eV; (0/−1) at 2.65 eV. Not all of that study's levels are settled.", "At a charge of −1, it has 2 B at 1.42 to 1.47 Å, where O had 2 B at 1.41 to 1.49 Å. At a charge of 0, with one unpaired electron and 73% of the atoms' spin on one N, it has 2 B at 1.44 to 1.52 Å, where O had 2 B at 1.41 to 1.49 Å. At a charge of +2, with one unpaired electron and 84% of the atoms' spin on one N and one O, it has 1 O at 1.40 Å and 2 B at 1.50 to 1.61 Å, where O had 2 B at 1.41 to 1.49 Å, and one O atom has moved 0.9 Å towards the defect's site.", "At a charge of +3, HSE06 leaves a force of 1.6 eV/Å, net of any in the perfect cell, on an atom of a localised state that misses being stable by 0.47 eV, so that state might gain up to some tenths of an eV by relaxing.", "HSE06 often makes so wide a gap too narrow, by a few tenths of an eV or, in the widest, by over 2 eV, so levels may lie further from one edge or both than is given, and one just inside the true gap may be missed.", "The remaining notes are on the crystal's structure and ground state.", "The crystal lies 11 meV per atom above another structure of this formula, one from the Materials Project in space group Pnma."], "on_the_method": {"known_error": "Only two deep acceptors' levels were checked, which were 0.06 and 0.13 eV deeper than measured."}}, "run_times": {"this_property": ["Our DFT code, r²SCAN single point (20 atoms, 48 k-points): 6 s on 4 vCPUs (AMD EPYC).", "Our DFT code, HSE06 single point with band energies (20 atoms, 3×3×3 k-mesh, bands at 5 k-points): 58 s on 16 vCPUs (AMD EPYC).", "Our DFT code, r²SCAN single point with band energies (20 atoms, 100 k-points, bands at 4 k-points): 16 s on 4 vCPUs (AMD EPYC).", "Our DFT code, r²SCAN DFPT Γ-point phonons, permittivity and Born charges with their ground state (20 atoms, 48 k-points): 4.6 min on 16 vCPUs (AMD EPYC).", "pydefect, finite-size charge corrections, 23 runs: 1 to 3 s each on 4 vCPUs, summing to 46 s.", "Its runs, timed or not, include those on the perfect crystal, and the semilocal search for the defect's structures."]}}